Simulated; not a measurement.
{"formula": "VP4", "space_group": "C2/c", "property": "effective masses", "method": {"name": "r²SCAN without spin–orbit coupling or phonons, as the bare bands' conductivity masses, averaged over each edge's carriers at 300 K", "program": "The DFT code and BoltzTraP2 26.3.1", "known_error": "We have no test on magnets, whose masses depend strongly on the functional."}, "notes": ["A carrier's mass is the harmonic mean over directions.", "The distance to the next band is the least at one k-point, among the states within 0.1 eV of the edge.", "The moments are held in their order, which a real crystal may have lost at 300 K. Another order, even of nearly the same energy, can halve or double a heavy mass.", "The remaining notes are on the crystal's structure and ground state.", "r²SCAN can choose the wrong magnetic order, or give one to a crystal that really has none."], "caution": "Some of these results are doubtful; see the notes after them.", "values": {"electron_mass_mₑ": 0.94, "electron_masses_by_direction_mₑ": {"at 5° from a": 0.5, "at 5° from the normal to the ab plane": 1.1, "along b": 3.9}, "electron_density_of_states_mass_mₑ": 2.1, "effective_density_of_conduction_states_at_300_K_per_cm3": 7.7e+19, "distance_to_the_next_conduction_band_of_its_spin_eV": 0.04, "hole_mass_mₑ": 0.94, "hole_masses_by_direction_mₑ": {"at 5° from c": 0.5, "at 5° from the normal to the bc plane": 1.4, "along b": 2.1}, "hole_density_of_states_mass_mₑ": 1.0, "effective_density_of_valence_states_at_300_K_per_cm3": 2.6e+19, "distance_to_the_next_valence_band_of_its_spin_eV": 0.01}, "structure": {"cell": {"a": 5.308, "b": 11.088, "c": 6.073, "beta": 112.02}, "sites": [["V", "4e", 0, 0.0677, 0.25], ["P", "8f", 0.2227, 0.4111, 0.3227], ["P", "8f", 0.223, 0.2705, 0.8136]], "relaxed_in": "r²SCAN", "starting_structure": "a measured one from the Crystallography Open Database"}, "ground_state": {"method": "r²SCAN", "program": "dft", "energy_above_hull_meV_per_atom": 0, "magnetic_order": "antiferromagnetic"}, "notes_on_the_results": {"notes": ["The gap of these bands, 0.29 eV, is well under HSE06's, 1.03, but HSE06 can overstate the gaps of such compounds, so either may be the nearer.", "The real crystal may be a metal, without these band edges.", "The magnetic cell is twice as large as the crystal's primitive cell. That folds the bands, so the next band can be the same one, brought from another wavevector.", "The remaining notes are on the crystal's structure and ground state.", "Calculated moments can open a gap as narrow as this crystal's in one that is really a metal, as r²SCAN's do in TaSe₂, though a real gap may also be wider."]}, "run_times": {"this_property": ["r²SCAN single point with band energies, 7 runs (20 atoms, 120 k-points, spin-polarised): from 32 s (bands at 58 k-points) to 1.8 min (bands at 277 k-points) on 16 vCPUs, summing to 7.9 min.", "BoltzTraP2, band interpolation and Boltzmann transport (20 atoms, 12 bands, 679 irreducible k-points): 23 s on 4 vCPUs (Intel Xeon).", "Together these used 2.1 vCPU-hours."]}}